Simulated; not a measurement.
{"material": "P4₂/nmc Nb₄O₅(100) on Ia-3 AgSbF₆(110)", "family": "metals on semiconductors and insulators", "design": {"substrate": "AgSbF6", "film": "Nb4O5", "fit": 1}, "method": "One abrupt interface between two stoichiometric slabs in vacuum, at 0 K, with the film strained to the substrate. Indices are on the axes of each space group's standard setting. Each crystal was relaxed beforehand in r²SCAN+rVV10 in VASP. The learned potential PET-MAD ranked its faces and endings, and with D3 chose the arrangement, and but for magnetic metals and some other magnets set the film's thinning and inner displacements and each slab's far face, which DFT holds as they are. r²SCAN+rVV10 in our DFT code (PAW, 480 eV, dipole correction) relaxed up to 6 Å on each side of the interface, and the same atoms of each slab alone, for up to three pairs of endings. The values are those of the pair with the highest work of separation less the cost of its two cuts, which is the potential's less what the bare slabs gain in DFT. Band edges are those of the unstrained bulk crystals in HSE06, plus any spin–orbit shift from r²SCAN in VASP, lined up by the atoms' potentials in each slab's middle, and followed to the interface along any field there.", "check_against_measurements": {"summary": "The barriers were compared with published measurements on 249 pairs, whatever face was measured and with a pair's two barriers related by its measured gap, and were 0.45 eV off for electrons and 0.53 for holes (root mean square), with the largest misses on wide gaps. Their differences between two substrates under one metal beat predicting none, though for electrons only narrowly without the gaps of over 5 eV, but those between two metals on one substrate didn't: they were 0.44 eV off against 0.38, though 70% of those measured at 0.2 eV or more had the right sign. The works were compared with those of 62 pairs, mostly from liquid drops on ceramics or glass and then raised by 28% (the median by which the solid metals' calculated surface energies exceed their liquids' measured surface tensions), and were 0.76 J/m² too high on average, most of all on nitrides, SiC and diamond, and their differences were worse than predicting none (1.04 against 0.54 J/m²). The dipole is unchecked. Where two metals' barriers were calculated to differ by 0.65 eV or more, the measured difference was typically a third of that, so a ranking of metals is the calculation's, and may not hold in real contacts. The 25 electron barriers that were calculated at 0.6 eV or less, with 1.5 eV or more for holes, were 0.5 eV too low on average. About a fifth of the library was added after this comparison: most of its magnets, ordered alloys and semimetals, every crystal of over 24 atoms, and those with Pr, Nd or a noble gas. Eleven electron barriers with those metals, seven of them Cr's, were then 0.77 eV off, or 0.43 without Cr on BN, which was 2.2 eV too low. Three more were stopped unfinished.", "properties": {"electron barrier": {"bar": "missed, with an error in a change of substrate of 0.63 eV, against a bar of 0.40 and 1.31 for predicting no change", "least_change_taken_as_resolved": "0.65 eV"}, "hole barrier": {"bar": "missed, with an error in a change of substrate of 0.80 eV, against a bar of 0.40 and 1.71 for predicting no change", "least_change_taken_as_resolved": "0.8 eV"}}, "failed": {"a barrier's change between two metals on one substrate": "an error of 0.44 eV, against a bar of 0.40 and 0.38 for predicting no change", "work of separation": "an error in a change of 1.04 J/m², against a bar of 0.45 and 0.54 for predicting no change"}}, "known_limit": "Against measurements of liquid metals on crystals with a gap, this method's works of separation did worse than predicting no change. They are those of ideal, clean faces, and can be many times the measured ones, above all on diamond, SiC and nitrides.", "warnings": ["Only those faces of AgSbF₆ that have small cells were tried, so it may have one of lower energy.", "Nothing tests how far the two crystals would react in time, or whether this interface could be grown. Other faces, endings or oxygen contents can give very different values."], "caution": "Some of these results are doubtful; see the notes after them.", "substrate": {"formula": "AgSbF6", "space_group": "Ia-3", "lattice_lengths_A": [9.587, 9.587, 9.587], "face": "(110)", "cells_in_the_ending": 1, "outer_planes_before_relaxing": "F, F₂ at 0.5 Å, F₂ at 1.3 Å, Ag₂Sb₂F at 1.7 Å (the cut goes through a plane of F₃, and leaves it partly filled, with F)", "on_the_relaxed_bare_face": "each element's outermost atom lies at a depth of 0.0 Å for F, 1.8 Å for Sb and 2.0 Å for Ag", "hse06_gap_eV": 3.34, "r2scan_rvv10_gap_without_spin_orbit_coupling_eV": 2.0, "spin_orbit_coupling_included": true, "bare_ionisation_energy_eV": 9.08, "bare_electron_affinity_eV": 5.75}, "film": {"formula": "Nb4O5", "space_group": "P4_2/nmc", "lattice_lengths_A": [6.645, 6.645, 4.8], "face": "(100)", "cells_in_the_ending": 1, "outer_planes_before_relaxing": "Nb₂O, NbO₂ at 1.4 Å, NbO₂ at 1.9 Å", "on_the_relaxed_bare_face": "each element's outermost atom lies at a depth of 0.0 Å for O and 1.1 Å for Nb", "note": "The lattice lengths are the unstrained crystal's, and the bare levels the strained film's.", "bare_work_function_eV": 4.18}, "fit": "2 cells of Nb₄O₅(100) on 1 of AgSbF₆(110), with [01-1] along [1-1-1], in 65.0 Å² and 168 atoms; the film is strained by +2.0% and −0.1% in the plane and −0.6% along its normal", "values": {"electron_barrier_eV": -0.03, "hole_barrier_eV": 3.37, "work_of_separation_J_per_m2": 3.15, "shortest_distance_across_A": 2.0, "interface_dipole_eV": -1.54}, "standard_errors": {"electron_barrier_eV": 0.2, "hole_barrier_eV": 0.2, "interface_dipole_eV": 0.2}, "definitions": {"electron_barrier_eV": "The substrate's conduction edge less the Fermi level.", "hole_barrier_eV": "The Fermi level less the substrate's valence edge.", "work_of_separation_J_per_m2": "The energy to part the interface into two relaxed slabs, with the film still strained.", "shortest_distance_across_A": "The shortest distance between an atom of the substrate and one of the film.", "interface_dipole_eV": "How far joining raises the film's levels against the substrate's, from where a common vacuum level puts them.", "standard_errors": "Rough allowances for tied endings, a field in a slab, charge in r²SCAN's bands or a semimetal's gap on the k-mesh. They aren't statistical, and leave out the method's own error."}, "search": ["the learned potential PET-MAD, with D3's dispersion, relaxed 48 placings of 3 pairs of endings, and has a work of separation of 3.37 J/m² for this one", "AgSbF₆ ends, before relaxing and in one cell of its face, in F, F₂ at 0.5 Å, F₂ at 1.3 Å, Ag₂Sb₂F at 1.7 Å (the cut goes through a plane of F₃, and leaves it partly filled, with F)", "Nb₄O₅ ends, before relaxing and in one cell of its face, in Nb₂O, NbO₂ at 1.4 Å, NbO₂ at 1.9 Å"], "other_endings": ["in the same DFT with Nb₄O₅ ending in NbO₂, Nb₂O at 1.4 Å, NbO₂ at 2.8 Å, which ranks 1.41 J/m² behind: electron barrier 0.16 eV, hole barrier 3.18 eV, dipole −1.79 eV and work of separation 1.88 J/m², with a bare work function of 4.12 eV for Nb₄O₅ and Nb–F nearest across (its joined cell's furthest atom, of F, moved 2.65 Å; less sure, for charge in r²SCAN's own bands, a rearranged joined cell and the start of a reaction or of mixing)"], "bonding": "shortest distance across 2.00 Å (Nb–F, the film's atom first); contacts within 1.17 times their covalent radii and 0.7 Å of both atoms' shortest: Nb–F 18.5 per nm² at 2.00–2.44 Å", "structure": {"cell_A": [[8.303, 0.0, 0.0], [-2.768, 7.828, 0.0], [0.0, 0.0, 48.0]], "symbols": "F F F F F F Ag Ag Sb Sb F F F F F F F F F F F F Ag Ag Sb Sb F F F F F F F F F F F F Ag Ag Sb Sb F F F F F F F F F F F F Ag Ag Sb Sb F F F F F F F F F F F F Ag Ag Sb Sb F F F F F F F F F F F F Ag Ag Sb Sb F F F F F F Nb O O O O Nb Nb Nb O Nb O O O O Nb Nb Nb O Nb O O O O Nb Nb Nb O Nb O O O O Nb Nb Nb O Nb O O O O Nb Nb Nb O Nb O O O O Nb Nb Nb O Nb O O O O Nb Nb Nb O Nb O O O O Nb Nb Nb O", "substrate_atoms": 96, "positions_from_the_learned_potential_A": [[0.07, 5.85, 7.36], [5.53, 2.81, 7.73], [4.97, 0.15, 8.14], [6.12, 5.53, 8.84], [-0.12, 3.69, 8.97], [7.21, 1.08, 9.05], [1.14, 1.67, 9.71], [3.84, 6.22, 9.4], [5.38, 1.67, 9.2], [-0.3, 5.57, 9.17], [3.55, 2.15, 9.43], [-0.41, 7.45, 9.48], [1.57, 5.63, 9.61], [5.88, 3.04, 10.42], [5.26, 0.48, 10.72], [5.4, 7.19, 10.98], [-0.65, 5.33, 11.03], [1.64, 3.37, 11.33], [3.86, 4.9, 11.54], [-0.57, 1.71, 12.15], [1.79, 0.5, 12.38], [3.9, 2.43, 12.49], [6.61, 3.87, 12.63], [4.17, 0.06, 12.85], [2.75, 3.93, 12.76], [5.53, 7.83, 12.77], [1.64, 5.46, 12.99], [3.73, 7.33, 13.12], [6.08, 6.11, 13.36], [1.64, 2.94, 13.95], [3.89, 4.46, 14.19], [6.08, 2.29, 14.36], [0.14, 0.62, 14.55], [0.14, 7.11, 14.72], [-0.54, 4.49, 14.96], [3.73, 1.89, 15.55], [5.67, 0.09, 15.79], [1.8, 5.32, 15.9], [4.15, 5.87, 16.15], [1.38, 1.96, 16.15], [0.0, 5.87, 16.15], [5.54, 1.96, 16.15], [-1.8, 6.43, 16.4], [5.4, 3.82, 16.51], [7.34, 2.02, 16.75], [0.54, 7.25, 17.34], [-0.14, 4.63, 17.58], [2.63, 3.29, 17.75], [5.0, 1.62, 17.94], [4.41, 7.28, 18.1], [1.12, 0.97, 18.35], [2.23, 5.64, 18.94], [4.57, 4.41, 19.18], [-1.64, 6.31, 19.29], [4.15, -0.0, 19.54], [-1.38, 3.91, 19.54], [0.0, -0.0, 19.54], [2.77, 3.91, 19.54], [7.18, 1.51, 19.79], [0.96, 3.42, 19.9], [3.31, 2.19, 20.14], [4.41, 6.86, 20.73], [1.12, 0.54, 20.97], [0.54, 6.21, 21.14], [2.91, 4.54, 21.33], [5.67, 3.2, 21.49], [5.0, 0.57, 21.74], [-1.93, 5.95, 22.47], [-0.06, 4.07, 22.58], [7.39, 1.34, 22.77], [1.54, 2.31, 22.41], [4.04, 6.11, 22.88], [5.59, 1.95, 22.9], [-0.09, 5.94, 22.9], [3.78, 2.38, 23.29], [-0.16, 7.79, 23.35], [1.73, 5.88, 23.55], [6.16, 3.21, 24.21], [5.43, 0.69, 24.4], [5.09, 7.25, 24.94], [-0.49, 5.61, 24.76], [1.41, 3.04, 24.77], [3.69, 4.48, 24.78], [6.08, 3.34, 27.45], [1.17, 0.98, 26.95], [2.7, 2.93, 26.99], [5.84, 5.06, 25.87], [3.27, 0.75, 25.66], [2.09, 4.52, 25.9], [7.41, 0.91, 26.18], [0.75, 6.91, 27.4], [5.5, 0.61, 27.15], [4.92, 7.21, 27.45], [0.29, 3.48, 27.42], [3.82, 5.06, 27.24], [7.66, 1.65, 28.55], [7.06, 0.81, 40.32], [0.56, 6.49, 40.64], [3.51, 4.41, 40.64], [5.1, 0.46, 40.19], [4.62, 6.68, 40.19], [4.07, 2.45, 40.08], [4.34, 5.19, 38.87], [1.03, 7.53, 38.87], [2.14, 5.6, 38.75], [4.06, 2.44, 37.47], [5.04, 0.52, 37.4], [4.69, 6.65, 37.4], [0.53, 6.64, 36.95], [3.66, 4.43, 36.95], [7.04, 0.79, 36.82], [4.04, 5.89, 35.52], [1.77, 7.48, 35.52], [3.45, 1.58, 35.52], [7.05, 0.8, 34.16], [0.5, 6.63, 34.11], [3.66, 4.4, 34.11], [5.04, 0.5, 33.63], [4.67, 6.64, 33.64], [4.04, 2.42, 33.6], [4.32, 5.15, 32.23], [1.01, 7.49, 32.22], [2.06, 5.46, 32.19], [4.07, 2.46, 30.89], [5.09, 0.58, 30.87], [4.75, 6.71, 30.9], [0.57, 6.63, 30.28], [3.69, 4.45, 30.26], [7.05, 0.78, 30.33], [4.0, 6.05, 29.02], [1.87, 7.48, 28.96], [3.37, 1.58, 29.04], [1.52, 4.72, 40.32], [6.1, 2.58, 40.64], [0.74, 0.5, 40.64], [-0.44, 4.38, 40.19], [1.85, 2.76, 40.19], [-1.47, 6.37, 40.08], [1.57, 1.28, 38.87], [6.56, 3.62, 38.87], [7.68, 1.68, 38.75], [-1.48, 6.36, 37.47], [-0.49, 4.44, 37.4], [1.92, 2.73, 37.4], [6.06, 2.72, 36.95], [0.89, 0.51, 36.95], [1.51, 4.7, 36.82], [1.27, 1.98, 35.52], [-0.99, 3.57, 35.52], [6.22, 5.49, 35.52], [1.52, 4.72, 34.16], [6.04, 2.72, 34.11], [0.9, 0.48, 34.11], [-0.49, 4.42, 33.64], [1.9, 2.72, 33.63], [-1.49, 6.34, 33.61], [1.54, 1.24, 32.2], [6.53, 3.59, 32.23], [7.56, 1.51, 32.18], [-1.42, 6.42, 30.9], [-0.42, 4.47, 30.92], [1.94, 2.78, 30.85], [6.13, 2.77, 30.25], [0.9, 0.61, 30.2], [1.56, 4.73, 30.26], [1.59, 2.12, 28.81], [-1.06, 3.91, 28.98], [-1.82, 5.58, 28.94]], "relaxed_positions_A": [[0.07, 5.85, 7.36], [5.53, 2.81, 7.73], [4.97, 0.15, 8.14], [6.12, 5.53, 8.84], [-0.12, 3.69, 8.97], [7.21, 1.08, 9.05], [1.14, 1.67, 9.71], [3.84, 6.22, 9.4], [5.38, 1.67, 9.2], [-0.3, 5.57, 9.17], [3.55, 2.15, 9.43], [-0.41, 7.45, 9.48], [1.57, 5.63, 9.61], [5.88, 3.04, 10.42], [5.26, 0.48, 10.72], [5.4, 7.19, 10.98], [-0.65, 5.33, 11.03], [1.64, 3.37, 11.33], [3.86, 4.9, 11.54], [-0.57, 1.71, 12.15], [1.79, 0.5, 12.38], [3.9, 2.43, 12.49], [6.61, 3.87, 12.63], [4.17, 0.06, 12.85], [2.75, 3.93, 12.76], [5.53, 7.83, 12.77], [1.64, 5.46, 12.99], [3.73, 7.33, 13.12], [6.08, 6.11, 13.36], [1.64, 2.94, 13.95], [3.89, 4.46, 14.19], [6.08, 2.29, 14.36], [0.14, 0.62, 14.55], [0.14, 7.11, 14.72], [-0.54, 4.49, 14.96], [3.73, 1.89, 15.55], [5.67, 0.09, 15.79], [1.8, 5.32, 15.9], [4.15, 5.87, 16.15], [1.38, 1.96, 16.15], [0.0, 5.87, 16.15], [5.54, 1.96, 16.15], [-1.8, 6.43, 16.4], [5.4, 3.82, 16.51], [7.34, 2.02, 16.75], [0.54, 7.25, 17.34], [-0.14, 4.63, 17.58], [2.63, 3.29, 17.75], [5.0, 1.62, 17.94], [4.41, 7.28, 18.1], [1.12, 0.97, 18.35], [2.23, 5.64, 18.94], [4.57, 4.41, 19.18], [-1.64, 6.31, 19.29], [4.15, 0.0, 19.54], [-1.38, 3.91, 19.54], [0.0, 0.0, 19.54], [2.77, 3.91, 19.54], [7.18, 1.51, 19.79], [0.96, 3.42, 19.9], [3.31, 2.19, 20.14], [4.41, 6.86, 20.73], [1.12, 0.54, 20.97], [0.54, 6.21, 21.14], [2.91, 4.54, 21.33], [5.67, 3.2, 21.49], [5.0, 0.57, 21.74], [-1.96, 5.91, 22.48], [-0.05, 4.05, 22.55], [7.4, 1.33, 22.74], [1.52, 2.27, 22.54], [4.03, 6.17, 22.98], [5.6, 1.94, 22.92], [-0.09, 5.93, 22.92], [3.78, 2.39, 23.31], [-0.21, 7.82, 23.36], [1.73, 5.92, 23.57], [6.19, 3.22, 24.22], [5.45, 0.68, 24.41], [5.12, 7.31, 24.99], [-0.49, 5.6, 24.79], [1.34, 3.13, 24.85], [3.64, 4.51, 24.8], [6.09, 3.25, 27.45], [1.15, 1.0, 27.01], [2.72, 2.91, 26.99], [5.85, 5.03, 25.87], [3.23, 0.77, 25.65], [2.08, 4.55, 26.02], [7.4, 0.94, 26.25], [0.62, 6.95, 27.36], [5.5, 0.54, 27.15], [4.89, 7.22, 27.48], [0.27, 3.52, 27.4], [3.95, 4.99, 27.24], [7.69, 1.69, 28.64], [7.06, 0.78, 40.32], [0.57, 6.46, 40.64], [3.52, 4.38, 40.64], [5.1, 0.43, 40.19], [4.62, 6.65, 40.19], [4.07, 2.42, 40.08], [4.34, 5.16, 38.87], [1.03, 7.5, 38.87], [2.15, 5.57, 38.75], [4.06, 2.41, 37.47], [5.05, 0.49, 37.4], [4.69, 6.62, 37.4], [0.53, 6.61, 36.95], [3.66, 4.4, 36.95], [7.05, 0.76, 36.82], [4.04, 5.86, 35.52], [1.78, 7.45, 35.52], [3.45, 1.55, 35.52], [7.06, 0.77, 34.16], [0.51, 6.6, 34.11], [3.67, 4.37, 34.11], [5.05, 0.48, 33.62], [4.68, 6.61, 33.64], [4.05, 2.39, 33.58], [4.32, 5.14, 32.22], [1.02, 7.46, 32.2], [2.1, 5.49, 32.19], [4.09, 2.45, 30.88], [5.09, 0.53, 30.82], [4.71, 6.69, 30.9], [0.53, 6.6, 30.3], [3.7, 4.41, 30.3], [7.05, 0.77, 30.37], [3.95, 6.0, 29.02], [1.81, 7.36, 28.92], [3.39, 1.53, 29.0], [1.53, 4.69, 40.32], [6.1, 2.55, 40.64], [0.75, 0.47, 40.64], [-0.43, 4.35, 40.19], [1.85, 2.73, 40.19], [-1.46, 6.34, 40.08], [1.57, 1.25, 38.87], [6.57, 3.59, 38.87], [7.68, 1.65, 38.75], [-1.47, 6.33, 37.47], [-0.49, 4.41, 37.4], [1.93, 2.7, 37.4], [6.07, 2.69, 36.95], [0.9, 0.48, 36.95], [1.51, 4.67, 36.82], [1.28, 1.95, 35.52], [-0.99, 3.54, 35.52], [6.22, 5.46, 35.52], [1.53, 4.68, 34.16], [6.04, 2.69, 34.11], [0.9, 0.45, 34.11], [-0.49, 4.4, 33.64], [1.91, 2.69, 33.62], [-1.48, 6.32, 33.6], [1.56, 1.22, 32.21], [6.54, 3.58, 32.24], [7.61, 1.53, 32.18], [-1.44, 6.41, 30.9], [-0.45, 4.43, 30.88], [1.92, 2.73, 30.83], [6.14, 2.73, 30.25], [0.89, 0.59, 30.22], [1.56, 4.7, 30.25], [1.66, 2.1, 28.82], [-1.1, 3.94, 28.96], [-1.84, 5.58, 28.88]], "largest_force_eV_per_A": 0.061}, "notes_on_the_results": {"warnings": ["AgSbF₆'s bare levels, and so the dipole, are those of its partly filled plane, and may be far from a real surface's. So may the line-up, where the crystals hardly bond.", "The Fermi level has reached r²SCAN's own conduction band, whose carriers hold it back, so the barriers are less sure. The edges are read just behind the relaxed atoms.", "A negative barrier's size isn't reliable, since the edges were corrected after the charge had settled, and the k-mesh misses the band's extremum. It means that there is little or no barrier, and that the other is about the gap.", "The joined cell has rearranged, moving an atom of F in AgSbF₆ by 2.8 Å, and another search could end elsewhere.", "The crystals have begun to react or mix, and the values include that. These atoms have lost at least half of their shortest bonds to their own crystal, and are bonded to the other: 4 F of AgSbF₆ (from Sb to Nb).", "Alone, the slab of Nb₄O₅ has rearranged, moving an atom of O by 1.2 Å. Its bare levels are that slab's, and the work is measured against it.", "AgSbF₆ relaxed to a volume 6% under that of the measured structure from which it started."]}, "run_times": ["structure search with the learned potential PET-MAD and D3 (168 atoms): 809 s on 16 vCPUs (AMD EPYC).", "r²SCAN+rVV10 potentials and edges of a bulk crystal in our DFT code (32 atoms): 9 s on 16 vCPUs (AMD EPYC).", "HSE06 band edges of a bulk crystal in our DFT code (32 atoms): 10 s on 60 vCPUs (AMD EPYC).", "r²SCAN+rVV10 relaxation of a slab in our DFT code, 6 runs (72 to 168 atoms): 73 to 459 s each on 16 vCPUs (AMD EPYC).", "r²SCAN+rVV10 single point of a slab in our DFT code, 5 runs (72 to 168 atoms): 44 to 372 s each on 16 vCPUs (AMD EPYC, Intel Xeon)."]}